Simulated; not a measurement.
{"formula": "Tl2PuSbTe4", "space_group": "P2/m", "property": "effective masses", "method": {"name": "r²SCAN+rVV10 without spin–orbit coupling or phonons, as the bare bands' conductivity masses, averaged over each edge's carriers at 300 K", "program": "The DFT code and BoltzTraP2 26.3.1", "known_error": "We have no test on magnets or on bands as narrow as its electrons', whose masses depend strongly on the functional, and whose real carriers often hop as small polarons."}, "notes": ["A carrier's mass is the harmonic mean over directions.", "The distance to the next band is the least at one k-point, among the states within 0.1 eV of the edge.", "A density-of-states mass is that of one band with both spins which would hold as many carriers.", "The moments are held in their order, which a real crystal may have lost at 300 K. Another order, even of nearly the same energy, can halve or double a heavy mass.", "In reality an actinide's 5f bands are much changed by spin–orbit coupling and by correlation, which are left out, so the figures for any edge that is made of them are only a rough guide.", "Coordinates of k are in the reciprocal axes of the conventional cell.", "The remaining notes are on the crystal's structure and ground state.", "A partly filled 5f shell has several states in r²SCAN, and a calculation can end in one that is up to 0.1 eV per atom above the lowest, with another gap and another ranking of the magnetic orders.", "The ground state leaves out spin–orbit coupling, which may narrow or close its gap.", "Without spin–orbit coupling, a narrow gap in r²SCAN+rVV10 of a compound of Sb, Te, Hg or Tl can be too wide as well as too narrow.", "r²SCAN+rVV10 can choose the wrong magnetic order, or give one to a crystal that really has none."], "caution": "Some of these results are doubtful; see the notes after them.", "structure": {"cell": {"a": 7.806, "b": 4.498, "c": 8.301, "beta": 108.16}, "sites": [["Tl", "1a", 0, 0, 0], ["Tl", "1e", 0.5, 0.5, 0], ["Pu", "1f", 0, 0.5, 0.5], ["Sb", "1g", 0.5, 0, 0.5], ["Te", "2m", 0.243, 0, 0.7189], ["Te", "2n", 0.265, 0.5, 0.2831]], "relaxed_in": "r²SCAN+rVV10", "starting_structure": "a calculated one from the Alexandria database"}, "values": {"electron_mass_mₑ": 5.1, "electron_masses_by_direction_mₑ": {"along b": 3.0, "at 12° from [101]": 5.8, "at 16° from [10−1]": 11}, "electron_density_of_states_mass_mₑ": 2.7, "effective_density_of_conduction_states_at_300_K_per_cm3": 1.1e+20, "conduction_bottom_at": "zone-boundary point k = (0.5, 0.5, −0.5)", "distance_to_the_next_conduction_band_of_its_spin_eV": 0.07, "distance_to_the_conduction_bottom_of_the_other_spin_eV": 0.12, "hole_mass_mₑ": 0.34, "hole_masses_by_direction_mₑ": {"at 7° from the normal to the ab plane": 0.26, "at 7° from a": 0.38, "along b": 0.41}, "hole_density_of_states_mass_mₑ": 0.21, "effective_density_of_valence_states_at_300_K_per_cm3": 2.4e+18, "valence_top_at": "zone-boundary point k = (0, 0, 0.5)", "distance_to_the_next_valence_band_of_its_spin_eV": 0.94, "distance_to_the_valence_top_of_the_other_spin_eV": 0.13}, "ground_state": {"method": "r²SCAN+rVV10", "program": "dft", "energy_above_hull_meV_per_atom": 11, "magnetic_order": "ferromagnetic", "kind_of_order_is_decided_in_this_method": false}, "notes_on_the_results": {"notes": ["HSE06 puts the conduction bottom at Γ, so the electrons' masses may differ from these.", "The gap of these bands, 0.28 eV, is well under HSE06's, 0.52, so a light band's mass is probably too light.", "The remaining notes are on the crystal's structure and ground state.", "The ground state's moments on plutonium are the spins alone, without the orbital moments that spin–orbit coupling brings. The real moments on plutonium, and their order, may be quite different, or they may vanish.", "The magnetic order is undecided, since the states that were compared may fill their orbitals differently."]}, "run_times": {"this_property": ["r²SCAN+rVV10 single point with band energies, 8 runs (8 atoms, 140 k-points, spin-polarised): from 53 s to 3.5 min (both of those: bands at 63 k-points) on 16 vCPUs, summing to 18 min.", "BoltzTraP2, band interpolation and Boltzmann transport (8 atoms, 8 bands, 628 irreducible k-points): 29 s on 4 vCPUs (AMD EPYC).", "Together these used 4.8 vCPU-hours."]}}